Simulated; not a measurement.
{"formula": "Ca2ZnO2Br2", "space_group": "I4/mmm", "property": "relaxed structure and formation energy", "method": {"name": "r²SCAN+rVV10", "program": "dft", "known_error": "On layered crystals in our tests, it missed measured formation enthalpies by 0.08 eV per atom and volumes by 1.9% on average. Its competing phases and elements may have used any of our builds. Put on one zero, their energies agreed within 0.13 meV per atom in nine of ten, but about one magnetic run in fifty ended in another state."}, "notes": ["The hull is built from a list of measured and predicted phases of these elements, in the same method. Most of those were relaxed by a learned potential and then loosely by DFT, which in a few left the potential's cell as it was.", "Our list of phases has no other structure of this formula, so none was compared.", "The gap of an oxide of Zn, Cd, In or tetravalent Sn in r²SCAN+rVV10 is often half the real one."], "values": {"formation_energy_eV_per_atom": -2.365, "energy_above_hull_meV_per_atom": 40, "cohesive_energy_eV_per_atom": 4.48, "band_gap_eV": 2.39, "gap_is_direct": false, "least_direct_gap_eV": 3.32, "density_g_per_cm3": 4.35, "volume_Å3_per_atom": 18.38, "magnetic_order": "none", "dimensions_of_bonding": 2, "is_polar": false, "nearest_neighbours_Å": {"Zn–O": 1.97, "Ca–O": 2.48, "Zn–Br": 2.86}, "neighbours": {"Ca": "4 O at 2.48 Å, 1 Ca at 3.00 Å and 4 Br at 3.10 Å", "Zn": "4 O at 1.97 Å and 2 Br at 2.86 Å [ZnO₄Br₂ octahedron]", "O": "2 Zn at 1.97 Å (180° apart) and 4 Ca at 2.48 Å", "Br": "1 Zn at 2.86 Å and 4 Ca at 3.10 Å"}, "shortest_distances_of_other_pairs_Å": {"Ca–Zn": 3.17, "Zn–Zn": 3.95}, "lowest_mixture_of_other_formulas": [{"formula": "Ca4OBr6", "space_group": "P6_3mc", "share_of_atoms": 0.524, "formation_energy_eV_per_atom": -2.491, "structure_is_by_analogy": true}, {"formula": "ZnO", "space_group": "P6_3mc", "share_of_atoms": 0.286, "formation_energy_eV_per_atom": -1.665, "structure_is_from": "the Materials Project"}, {"formula": "CaO", "space_group": "Fm-3m", "share_of_atoms": 0.191, "formation_energy_eV_per_atom": -3.28, "structure_is_from": "the Materials Project"}], "energy_above_that_mixture_meV_per_atom": 40}, "structure": {"cell": {"a": 3.948, "c": 16.514}, "sites": [["Ca", "4e", 0, 0, 0.409], ["Zn", "2a", 0, 0, 0], ["O", "4c", 0, 0.5, 0], ["Br", "4e", 0, 0, 0.173]], "relaxed_in": "r²SCAN+rVV10", "before_relaxation": {"source": "a calculated one from the Alexandria database", "space_group": "I4/mmm", "cell": {"a": 3.996, "c": 18.138}, "sites": [["Ca", "4e", 0, 0, 0.416], ["Zn", "2a", 0, 0, 0], ["O", "4c", 0, 0.5, 0], ["Br", "4e", 0, 0, 0.1617]]}}, "notes_on_the_results": {"notes": ["DFT reaches this structure both by itself and after a learned potential has taken the relaxation's first steps. No distortion of lower symmetry was looked for, except any that an order of spins or orbitals brings, so the crystal may be unstable against one.", "Through its 4 O and 4 Br, Ca shares faces with 5 Ca and 4 Zn, and corners with 8 Ca. Through its 4 O and 2 Br, Zn shares faces with 8 Ca, and corners with 4 Zn (Zn–O–Zn 180°).", "The strongest bonds, judged by their lengths, form layers, and the shortest contact between those is Br–Br at 3.78 Å.", "The formation energy is relative to fcc Ca, hcp Zn, O₂ molecules and solid Br₂.", "No moments survive from a start with parallel spins.", "The band gap is indirect, from the zone-boundary point k = (0.5, 0.5, 0.5) to the zone-boundary point k = (0, 0, 1). The least direct gap lies at the zone-boundary point k = (0.5, 0.5, 0.5). Here k is in the reciprocal axes of the conventional cell."]}, "run_times": {"relaxation_and_ground_state": ["The learned potential PET-MAD, first guess at the structure, which DFT may not use (7 atoms): 11 s on 4 vCPUs (AMD EPYC).", "r²SCAN+rVV10 single point, 2 runs (7 atoms, 64 k-points, spin-polarised): 8 to 10 s each on 4 vCPUs (Intel Xeon).", "r²SCAN+rVV10 relaxation, 3 runs (7 atoms): from 7 s (75 k-points, 2 steps) to 12 s (64 k-points, 7 steps) on 4 vCPUs (Intel Xeon), summing to 30 s.", "r²SCAN+rVV10 relaxation (7 atoms, 400 k-points, 2 steps): 7 s on 16 vCPUs (Intel Xeon).", "r²SCAN+rVV10 single point with band energies, 2 runs (7 atoms, 64 k-points): 7 s (bands at 11 k-points) and 12 s (bands at 60 k-points) on 4 vCPUs (Intel Xeon).", "Together these used 7.1 vCPU-minutes."]}}